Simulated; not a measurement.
{"formula": "Ag6AuZn", "space_group": "Amm2", "property": "Mössbauer parameters", "of": {"nucleus": "197Au"}, "method": {"name": "r²SCAN", "program": "dft", "known_error": "Those of linear gold(I) were 11 to 38% too small, and those of square-planar gold(III) up to 1.9 mm/s off, most of all where the measured one is near zero."}, "notes": ["Spin–orbit coupling is left out, which can move the gradients at and beside Au. In our tests it moved some heavy elements' by next to nothing, and Bi's in Bi₂Se₃ by over half."], "values": {"sites": {"Au": {"isomer_shift_mm_per_s": null, "quadrupole_splitting_mm_per_s": 0.32, "Vzz_1e21_V_per_m2": 2.99, "asymmetry": 0.01, "Vzz_axis": "along a"}}}, "structure": {"cell": {"a": 4.696, "b": 5.767, "c": 9.997}, "sites": [["Ag", "2a", 0, 0, 0], ["Ag", "2b", 0.5, 0, 0.1649], ["Ag", "4d", 0, 0.2484, 0.75], ["Ag", "4e", 0.5, 0.2491, 0.9133], ["Au", "2a", 0, 0, 0.5047], ["Zn", "2b", 0.5, 0, 0.6612]], "relaxed_in": "r²SCAN", "starting_structure": "a calculated one from the Alexandria database"}, "ground_state": {"method": "r²SCAN", "program": "dft", "energy_above_hull_meV_per_atom": 27, "magnetic_order": "none"}, "notes_on_the_results": {"notes": ["The parameters are for atoms at rest. Velocities are for the γ ray of 77.3 keV. The splitting has the sign of eQVzz, for the ground level's tabulated quadrupole moment Q of +547 mb (Stone, IAEA, INDC(NDS)-0833, 2021).", "At Au the isomer shift comes out as +1.47 mm/s.", "At Au, a coarser mesh of k-points changes the quadrupole splitting by 0.02 mm/s.", "By Löwdin's projections in the DFT code, Au's d orbitals hold 9.80 electrons, and dxy + dx²−y² − (dxz + dyz)/2 − dz² is 0.00, with z along the axis of Vzz. These counts move charge from anions to cations, so they compare only between sites with like neighbours, and to about 0.03 electron. A positive imbalance makes Vzz more positive, but uneven p orbitals, which aren't counted, often outweigh it.", "The isomer shift is against a source in Pt, from the density at the nucleus by a straight line that is fitted to the measured shifts of 12 sites. It misses those by nearly a fifth of their range, so the shift isn't given as a value."]}, "run_times": {"this_property": ["r²SCAN single point with electric field gradients (8 atoms, 2,940 k-points): 1.9 min on 4 vCPUs (Intel Xeon).", "r²SCAN single point with electric field gradients on a coarser k-mesh as a check (8 atoms, 1,344 k-points): 1.7 min on 4 vCPUs (Intel Xeon).", "r²SCAN single point (8 atoms, 672 k-points): 45 s on 16 vCPUs (AMD EPYC).", "Together these used 27 vCPU-minutes."]}}